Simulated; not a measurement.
{"formula": "LaAsO4", "space_group": "I4_1/amd", "property": "Bader charges", "method": {"name": "r²SCAN, with Bader's analysis of the density", "program": "our DFT code", "known_error": "In our tests on over 100 crystals, our DFT code's and VASP's mean charges of an element differed by 0.01 e in the median, and by about 0.3 e at most, in perchlorates, where our DFT code's match a calculation with all the electrons."}, "notes": ["A Bader charge is not an oxidation state: in a salt it's usually smaller, and in an alloy it also counts how the atoms share the space.", "Our own script averages the atoms' charges, and gives any maximum of the density on a bond between two like atoms of a non-metal or metalloid to those atoms.", "The remaining notes are on the crystal's structure and ground state.", "The gap in r²SCAN is typically 20 to 30% too narrow, by our tests."], "caution": "The crystal's structure or ground state is in some doubt; see the notes after the results.", "structure": {"origin_choice": 2, "cell": {"a": 7.401, "c": 6.568}, "sites": [["La", "4a", 0, 0.75, 0.125], ["As", "4b", 0, 0.25, 0.375], ["O", "16h", 0, 0.0731, 0.2118]], "relaxed_in": "r²SCAN", "starting_structure": "a calculated one from the Alexandria database"}, "values": {"mean_charges_e": {"La": 2.29, "As": 2.83, "O": -1.28}, "mean_basin_volumes_Å3": {"La": 17.8, "As": 7.8, "O": 16.1}}, "ground_state": {"method": "r²SCAN", "program": "our DFT code", "energy_above_hull_meV_per_atom": 15, "magnetic_order": "none"}, "notes_on_the_results": {"notes": ["The remaining notes are on the crystal's structure and ground state.", "The crystal lies 15 meV per atom above another structure of this formula, one from the Materials Project in space group P2_1/c."]}, "run_times": {"this_property": ["Our DFT code, r²SCAN single point with Bader charges (12 atoms, 6×6×6 k-mesh): 13 s on 4 vCPUs (AMD EPYC)."]}}